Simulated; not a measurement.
{"formula": "Ni2PdBi4", "space_group": "C2/m", "property": "plasma frequency and Fermi velocity", "method": {"name": "r²SCAN", "program": "The DFT code and BoltzTraP2 26.3.1", "known_error": "In our tests on 28 metals, its plasma frequencies missed the measured ones by 13% in the median and were mostly too high, most of all in the magnets Fe and FeSn, at 1.7 and 2.6 times the measured."}, "notes": ["BoltzTraP2 interpolated the bands from 2684 irreducible k-points. The sums over the Fermi surface are at 300 K, without spin–orbit coupling. The plasma frequency is Drude's, unscreened. All electrons are taken to have one mean free path λ, which isn't calculated. Correlations that make electrons heavier are left out."], "values": {"plasma_frequency_eV": 4.53, "rms_fermi_velocity_1e5_m_per_s": 6.29, "resistivity_times_mean_free_path_1e-16_ohm_m2": 16.2, "lowest_plasma_frequency_eV": 3.21, "highest_plasma_frequency_eV": 5.44, "resistivity_times_mean_free_path_along_best_axis_1e-16_ohm_m2": 11.9, "resistivity_times_mean_free_path_along_worst_axis_1e-16_ohm_m2": 28.1}, "structure": {"cell": {"a": 13.1, "b": 4.089, "c": 7.004, "beta": 121.25}, "sites": [["Ni", "4i", 0.2486, 0, 0.2549], ["Pd", "2a", 0, 0, 0], ["Bi", "4i", 0.1362, 0, 0.4801], ["Bi", "4i", 0.3642, 0, 0.0356]], "relaxed_in": "r²SCAN", "starting_structure": "a calculated one from the Alexandria database"}, "ground_state": {"method": "r²SCAN", "program": "dft", "energy_above_hull_meV_per_atom": 18, "magnetic_order": "none"}, "notes_on_the_results": {"notes": ["The plasma frequency is 5.44 eV along b, 4.65 at 6° from c and 3.21 at 6° from the normal to the bc plane, with a root mean square of 4.53. On their own k-mesh, these sums have 0.45 states per eV and atom at the Fermi level.", "The resistivity times λ is 11.9 × 10⁻¹⁶ Ω m² along b, 15.1 at 5° from c and 28.1 at 5° from the normal to the bc plane, with a harmonic mean of 16.2.", "The remaining notes are on the crystal's structure and ground state.", "Spin–orbit coupling takes the ground state's density of states at the Fermi level from 0.44 to 0.53 per eV per atom."]}, "run_times": {"this_property": ["r²SCAN single point with band energies, 8 runs (7 atoms, 288 k-points): from 12 s (bands at 144 k-points) to 34 s (bands at 1,342 k-points) on 16 vCPUs (AMD EPYC), summing to 2.8 min.", "BoltzTraP2, band interpolation and Boltzmann transport, 4 runs (7 atoms, 5 bands): from 7 s (144 irreducible k-points) to 40 s (2,684 irreducible k-points) on 4 vCPUs (Intel Xeon), summing to 70 s.", "Together these used 49 vCPU-minutes."]}}